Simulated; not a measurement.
{"formula": "Pd5SbAs", "space_group": "P4/mmm", "property": "surface energy and work function", "of": {"face": "(1 0 0)", "termination": "half a plane of Pd2Sb, with Pd3As at 2.02 Å beneath it as cut"}, "method": {"name": "r²SCAN on a slab", "program": "dft", "known_error": "In our r²SCAN tests, work functions were 0.2 eV too low on average and up to 0.7 (37 faces of 16 crystals), and five elements' mean surface energies within 21% of measurement; compounds' are untested."}, "notes": ["The surface stress is rough: in our test on one face of a metal, it went from 0.8 to 1.9 N/m with the mesh and the thickness.", "The cut leaves half of one plane on each side, and a face that ends in a whole plane can have very different values.", "The cut breaks 24.6 Pd–Pd (2.86 to 2.97 Å), 14.1 Pd–Sb (2.86 to 2.87 Å) and 7.0 Pd–As (2.51 Å) bonds per nm², for the two new faces together.", "The slab is bare and stoichiometric. A learned potential (PET-OMat) chose its cut and starting positions, from which r²SCAN relaxed it. A reconstruction may have been missed, and no other thickness was tried.", "The values leave out spin–orbit coupling."], "caution": "The crystal's structure or ground state is in some doubt; see the notes after the results.", "values": {"surface_energy_J_per_m2": 1.04, "work_function_eV": 4.46, "tensile_surface_stress_averaged_over_directions_N_per_m": 0.3, "outer_atoms_move_out_from_slab_middle_A": {"Pd": -0.17, "Sb": -0.1}}, "structure": {"cell": {"a": 4.043, "c": 7.035}, "sites": [["Pd", "1a", 0, 0, 0], ["Pd", "4i", 0, 0.5, 0.2893], ["Sb", "1c", 0.5, 0.5, 0], ["As", "1b", 0, 0, 0.5]], "relaxed_in": "r²SCAN", "starting_structure": "a calculated one from the Alexandria database", "slab": {"atoms": 56, "thickness_A": 16.2, "surface_cell": {"a": 4.04, "b": 14.07, "gamma": 90.0}}}, "ground_state": {"method": "r²SCAN", "program": "dft", "energy_above_hull_meV_per_atom": 13, "magnetic_order": "none"}, "notes_on_the_results": {"notes": ["Another cut of this face gives 1.04 J/m², as the mean of its two sides.", "The remaining notes are on the crystal's structure and ground state.", "Learned potentials relaxed some other structures of this formula and put them higher, and DFT didn't calculate them, so one may still be lower."]}, "run_times": {"this_property": ["The learned potential PET-OMat, first guess at the structure, which DFT may not use (7 atoms): 10 s on 4 vCPUs (Intel Xeon).", "The learned potential PET-OMat, screening and relaxations of candidate slabs, 3 runs (at most 112 atoms): from 41 s (1 face) to 4.0 min (13 faces) on 16 vCPUs (AMD EPYC), summing to 5.7 min.", "r²SCAN relaxation in a fixed cell, 5 runs (cell with vacuum): from 32 s (28 atoms, 49 k-points, 5 steps) to 92 s (28 atoms, 49 k-points, 7 steps) on 16 vCPUs (Intel Xeon), summing to 5.3 min.", "r²SCAN single point, 7 runs: from 21 s (14 atoms, 952 k-points) to 2.9 min (56 atoms, 56 k-points, cell with vacuum) on 16 vCPUs (Intel Xeon), summing to 8.1 min.", "r²SCAN single point, 2 runs (7 atoms): 59 s (1,904 k-points) and 1.7 min (1,800 k-points) on 4 vCPUs (Intel Xeon).", "Together these used 5.3 vCPU-hours.", "These runs were for 5 cuts of its faces together."]}}